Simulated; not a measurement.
{"material": "amorphous SiO₂/largely crystalline HfO₂ with an oxide layer of 50% Ca and 50% Sr", "family": "dipole layers between amorphous silica and largely crystalline hafnia", "design": {"dopant": "Sr", "codopant": "Ca", "share": 50}, "added_cations_1e14_per_cm2": {"Ca": 3.63, "Sr": 3.63}, "method": "Learned potentials made this structure. NEP89 quenched the two films, and PET-MAD relaxed them, and then, with every mass set to 25 u, melted the middle of the stack at 5000 K, held it at 3200 K for 4.5 ps, cooled it to 1400 K in 9 ps and then to 100 K, and relaxed it. r²SCAN at 500 eV (PAW, Γ point, dipole correction) then relaxed it for up to 12 steps, towards 0.12 eV/Å. Atoms tagged 0 stayed where the potentials put them, and those tagged 2 moved as one body. The undoped stacks' and crystalline oxides' values were calculated beforehand in the DFT code, with the same PAW files. A threshold shift is the vacuum step of a blank, which is the same stack with a layer of HfO₂, less this stack's.", "check_against_measurements": "This method missed its check: for six elements, differences between mean shifts were 0.32 V off, where 0.25 was allowed and predicting no change gives 0.44. That supports a large change's direction, and not its size. The other quantities are unchecked. No measured shift was compared for Ca. Measured with Sr alone, in other stacks: the most negative of five caps of unknown dose (Kirsch et al., Applied Physics Letters, 2008), whose shifts were 0.25 to 0.6 V in size (Sivasubramani et al., VLSI Symposium 2007).", "limits": "There is no silicon channel, gate metal or fixed charge, and the layer was put at the interface by hand. The potentials have no explicit long-range electrostatics. PET-MAD's energies favour large dipoles more than r²SCAN's do, so it probably exaggerates differences between layers. The slab's free faces can set its gap. The melt's height is fixed by an assumed volume for each oxide, which the added thickness mostly repeats.", "note": "This is one small glass. Its step scatters from glass to glass by 0.6 to 1.2 V, depending on the layer, so only the mean of many is a prediction. A state's shares are as the DFT code divides it among the atoms, and another division would give other shares.", "zero_of_the_shifts": "The blank only adds HfO₂ to HfO₂, which should shift nothing, yet its vacuum step lies 0.26 ± 0.05 V from that of the stack with no layer, for an unknown cause. So the zero of these shifts is unsure by about that much, and those from the blank were mostly more negative than the measured ones.", "threshold_shift_of_all_cells_V": {"mean": -1.178, "standard_error": 0.075, "cells": 127, "mean_from_the_stack_with_no_layer": -0.917}, "r2SCAN": {"vacuum_step_hafnia_less_silica_eV": -1.945, "slab_gap_eV": 3.629, "highest_filled_state_shares": {"Si": 0.04, "O": 0.95, "Hf": 0.0, "Sr": 0.0, "Ca": 0.01}, "lowest_empty_state_shares": {"Si": 0.0, "O": 0.4, "Hf": 0.59, "Sr": 0.01, "Ca": 0.0}, "threshold_shift_V": 0.472, "largest_force_left_eV_per_angstrom": 0.077, "dopants": {"Ca": {"effective_coordination_number": 4.25, "oxygen_bond_angstrom": 2.313, "share_of_its_oxygens_on_Si": 0.44, "share_of_its_oxygens_on_Hf": 0.56}, "Sr": {"effective_coordination_number": 4.81, "oxygen_bond_angstrom": 2.483, "share_of_its_oxygens_on_Si": 0.5, "share_of_its_oxygens_on_Hf": 0.5}}, "Si_O_Si_bridges": 44, "oxygens_on_one_Si": 8, "O_O_bonds": 0}, "structure_from_the_learned_potentials": {"cell_angstrom": [10.5, 10.5, 29.0], "elements": "Si Si O O O O O Si O O Si O O O Si O O O Si O O Si Si O O O O Si O O O O Si O Si O Si O Si O O O O O Si O Si Si Si O O Si Si O O O O O O Si O O O O O Si O Si Si O Si O O O O Hf O Hf Hf Hf O O O O O O Hf Hf Hf O O O Hf Hf Hf O O O O O Hf O O O O Hf Hf O O Hf O Hf O O O Hf Hf O O O Hf Hf O O Hf O Hf Hf O Hf O Hf O O O O O O O O O O O O Sr O O O O O O Sr O Sr Ca Ca Sr O Ca Ca", "tags": "0001110101000000110010010001101100011110110111111000000001011011000101102221221221121121121221121121222211112222121212121211112221221111111122221111111111111111", "positions_angstrom": [[7.484, 8.54, 6.269], [7.099, 0.85, 6.258], [1.597, 6.34, 5.927], [6.493, 2.63, 10.977], [5.186, 4.684, 12.3], [5.725, 0.485, 12.102], [4.735, 9.194, 8.936], [3.163, 8.603, 11.749], [6.748, 2.186, 5.392], [0.398, 0.812, 11.079], [2.865, 2.581, 6.394], [6.34, 3.605, 7.502], [8.898, 7.745, 6.316], [1.711, 3.65, 5.958], [1.023, 4.974, 6.569], [5.766, 0.5, 7.158], [2.03, 5.573, 14.276], [8.228, 4.978, 12.481], [5.43, 6.338, 6.033], [4.28, 2.982, 5.754], [6.449, 4.968, 9.9], [6.027, 9.98, 8.408], [9.657, 0.68, 8.088], [9.683, 3.046, 11.293], [5.428, 6.012, 7.648], [2.886, 7.628, 7.884], [1.308, 4.886, 8.171], [0.448, 5.68, 14.093], [1.766, 6.329, 10.282], [9.919, 5.189, 6.377], [6.631, 0.352, 9.604], [9.954, 5.303, 15.311], [6.574, 5.019, 8.285], [10.076, 2.051, 8.882], [5.82, 3.424, 5.961], [1.69, 2.956, 10.252], [6.817, 1.042, 11.035], [0.314, 4.9, 12.649], [0.476, 8.573, 13.078], [6.456, 7.503, 5.603], [3.751, 1.354, 10.475], [9.842, 5.331, 10.206], [7.07, 8.876, 7.817], [1.888, 7.993, 12.549], [5.582, 3.989, 10.907], [0.701, 9.623, 14.266], [9.549, 4.633, 11.642], [4.132, 0.969, 12.038], [9.629, 10.308, 10.93], [3.097, 2.569, 7.994], [2.08, 8.963, 5.798], [1.762, 10.338, 6.628], [2.645, 7.499, 6.279], [8.332, 1.097, 7.278], [2.472, 10.2, 8.072], [7.482, 9.965, 5.458], [10.321, 6.966, 8.328], [2.585, 8.919, 10.281], [4.007, 6.961, 5.59], [0.626, 5.903, 9.31], [3.382, 10.07, 12.447], [2.395, 1.121, 5.874], [9.445, 10.083, 9.313], [4.152, 3.832, 10.097], [0.201, 0.15, 6.958], [9.241, 6.435, 7.206], [7.943, 5.784, 7.898], [0.231, 2.266, 10.36], [3.154, 8.936, 8.806], [8.283, 0.545, 11.531], [3.16, 2.639, 9.621], [5.884, 4.93, 5.305], [5.657, 4.181, 21.678], [5.659, 7.681, 21.672], [8.185, 0.688, 21.872], [0.336, 7.473, 19.558], [8.182, 7.686, 21.869], [4.4, 0.681, 23.256], [5.366, 0.706, 19.571], [9.65, 4.184, 23.268], [2.93, 7.678, 21.863], [6.762, 6.001, 20.046], [4.16, 9.438, 20.037], [0.41, 0.694, 21.674], [3.074, 2.293, 16.086], [1.71, 5.97, 20.019], [4.402, 4.179, 23.261], [7.924, 2.284, 18.021], [2.808, 9.46, 18.556], [5.69, 2.433, 23.635], [4.338, 2.451, 19.66], [0.406, 4.181, 21.684], [9.651, 7.684, 23.256], [5.366, 7.551, 16.122], [0.502, 4.228, 19.548], [3.251, 2.427, 23.69], [1.27, 9.446, 19.992], [7.836, 2.378, 16.046], [0.442, 9.436, 23.618], [6.854, 2.33, 19.972], [1.819, 9.432, 22.151], [0.408, 7.68, 21.674], [2.934, 0.684, 21.865], [3.252, 9.429, 23.676], [9.756, 2.791, 18.868], [0.285, 0.904, 19.49], [5.545, 4.165, 19.48], [4.964, 9.286, 15.339], [8.501, 5.939, 23.689], [9.654, 0.685, 23.259], [5.661, 0.691, 21.676], [1.815, 2.431, 22.164], [1.555, 7.693, 17.936], [5.69, 9.432, 23.623], [4.234, 4.133, 17.83], [7.067, 5.934, 22.161], [2.98, 2.475, 17.988], [8.182, 4.184, 21.881], [3.953, 0.532, 18.04], [3.252, 5.934, 23.687], [5.404, 7.68, 19.612], [7.069, 9.436, 22.16], [9.042, 0.418, 18.71], [9.744, 5.753, 19.461], [7.832, 9.425, 18.112], [6.999, 4.085, 18.063], [4.399, 7.679, 23.251], [1.814, 5.928, 22.163], [8.503, 9.435, 23.687], [3.063, 5.915, 17.981], [0.441, 5.936, 23.635], [7.066, 2.435, 22.166], [4.323, 5.93, 19.563], [6.581, 0.656, 17.87], [6.762, 9.397, 19.968], [4.074, 7.959, 17.983], [6.557, 7.708, 17.858], [6.528, 6.358, 15.013], [9.327, 8.102, 18.387], [1.461, 0.566, 17.954], [8.503, 2.434, 23.695], [5.69, 5.933, 23.628], [0.442, 2.431, 23.638], [2.931, 4.18, 21.878], [3.864, 4.114, 14.803], [1.71, 4.287, 17.955], [3.877, 6.222, 16.193], [8.052, 9.397, 16.171], [10.327, 7.233, 13.771], [9.952, 9.018, 11.858], [1.597, 2.436, 19.996], [2.848, 0.273, 14.826], [3.803, 1.986, 13.214], [10.213, 8.229, 16.029], [8.033, 6.024, 18.191], [2.815, 5.643, 11.959], [6.513, 6.735, 12.541], [4.327, 7.54, 11.899], [6.636, 0.415, 15.466], [8.013, 4.421, 14.774]]}, "structure_after_r2SCAN": {"cell_angstrom": [10.5, 10.5, 29.0], "elements": "Si Si O O O O O Si O O Si O O O Si O O O Si O O Si Si O O O O Si O O O O Si O Si O Si O Si O O O O O Si O Si Si Si O O Si Si O O O O O O Si O O O O O Si O Si Si O Si O O O O Hf O Hf Hf Hf O O O O O O Hf Hf Hf O O O Hf Hf Hf O O O O O Hf O O O O Hf Hf O O Hf O Hf O O O Hf Hf O O O Hf Hf O O Hf O Hf Hf O Hf O Hf O O O O O O O O O O O O Sr O O O O O O Sr O Sr Ca Ca Sr O Ca Ca", "tags": "0001110101000000110010010001101100011110110111111000000001011011000101102221221221121121121221121121222211112222121212121211112221221111111122221111111111111111", "positions_angstrom": [[7.484, 8.54, 6.269], [7.099, 0.85, 6.258], [1.597, 6.34, 5.927], [6.583, 2.595, 10.951], [5.245, 4.611, 12.294], [5.794, 0.469, 12.104], [4.735, 9.194, 8.936], [3.205, 8.521, 11.688], [6.748, 2.186, 5.392], [0.439, 0.734, 11.022], [2.865, 2.581, 6.394], [6.34, 3.605, 7.502], [8.898, 7.745, 6.316], [1.711, 3.65, 5.958], [1.023, 4.974, 6.569], [5.766, 0.5, 7.158], [2.016, 5.44, 14.176], [8.205, 4.908, 12.346], [5.43, 6.338, 6.033], [4.28, 2.982, 5.754], [6.45, 4.944, 9.897], [6.027, 9.98, 8.408], [9.657, 0.68, 8.088], [9.692, 2.943, 11.278], [5.428, 6.012, 7.648], [2.886, 7.628, 7.884], [1.308, 4.886, 8.171], [0.438, 5.584, 14.002], [1.699, 6.335, 10.308], [9.919, 5.189, 6.377], [6.661, 0.322, 9.603], [9.906, 5.275, 15.213], [6.574, 5.019, 8.285], [10.076, 2.051, 8.882], [5.82, 3.424, 5.961], [1.736, 2.886, 10.267], [6.887, 1.004, 11.027], [0.286, 4.79, 12.577], [0.507, 8.472, 12.933], [6.456, 7.503, 5.603], [3.817, 1.254, 10.382], [9.832, 5.219, 10.122], [7.07, 8.876, 7.817], [1.974, 7.922, 12.546], [5.63, 3.924, 10.901], [0.647, 9.576, 14.082], [9.541, 4.537, 11.558], [4.184, 0.894, 11.954], [9.671, 10.234, 10.868], [3.097, 2.569, 7.994], [2.08, 8.963, 5.798], [1.762, 10.338, 6.628], [2.645, 7.499, 6.279], [8.332, 1.097, 7.278], [2.472, 10.2, 8.072], [7.482, 9.965, 5.458], [10.321, 6.966, 8.328], [2.56, 8.891, 10.265], [4.007, 6.961, 5.59], [0.608, 5.883, 9.296], [3.483, 9.983, 12.369], [2.395, 1.121, 5.874], [9.44, 10.05, 9.263], [4.195, 3.751, 10.108], [0.201, 0.15, 6.958], [9.241, 6.435, 7.206], [7.943, 5.784, 7.898], [0.268, 2.208, 10.348], [3.154, 8.936, 8.806], [8.333, 0.449, 11.522], [3.197, 2.571, 9.609], [5.884, 4.93, 5.305], [5.644, 4.109, 21.314], [5.646, 7.61, 21.308], [8.172, 0.616, 21.508], [0.321, 7.393, 19.212], [8.169, 7.614, 21.505], [4.388, 0.61, 22.891], [5.357, 0.64, 19.217], [9.637, 4.112, 22.903], [2.918, 7.606, 21.498], [6.769, 5.939, 19.673], [4.148, 9.37, 19.708], [0.397, 0.622, 21.31], [3.017, 2.238, 15.826], [1.697, 5.888, 19.673], [4.389, 4.108, 22.897], [7.922, 2.207, 17.664], [2.804, 9.385, 18.23], [5.678, 2.362, 23.271], [4.353, 2.399, 19.338], [0.393, 4.11, 21.32], [9.638, 7.613, 22.892], [5.365, 7.516, 15.803], [0.484, 4.152, 19.18], [3.238, 2.356, 23.326], [1.265, 9.37, 19.646], [7.805, 2.294, 15.7], [0.429, 9.364, 23.254], [6.861, 2.27, 19.608], [1.806, 9.36, 21.787], [0.396, 7.608, 21.31], [2.922, 0.613, 21.501], [3.239, 9.358, 23.312], [9.773, 2.708, 18.469], [0.271, 0.82, 19.107], [5.564, 4.109, 19.108], [4.97, 9.261, 15.053], [8.488, 5.868, 23.325], [9.641, 0.614, 22.895], [5.648, 0.62, 21.312], [1.802, 2.36, 21.8], [1.536, 7.597, 17.597], [5.677, 9.361, 23.259], [4.241, 4.061, 17.481], [7.054, 5.862, 21.797], [2.969, 2.436, 17.711], [8.169, 4.113, 21.517], [3.916, 0.476, 17.732], [3.239, 5.863, 23.323], [5.403, 7.609, 19.262], [7.056, 9.364, 21.795], [9.013, 0.364, 18.367], [9.744, 5.674, 19.045], [7.796, 9.383, 17.755], [7.013, 4.028, 17.691], [4.386, 7.607, 22.887], [1.801, 5.857, 21.799], [8.49, 9.363, 23.323], [3.052, 5.855, 17.643], [0.428, 5.864, 23.271], [7.054, 2.364, 21.802], [4.322, 5.861, 19.211], [6.551, 0.598, 17.506], [6.748, 9.341, 19.619], [4.063, 7.9, 17.654], [6.55, 7.662, 17.516], [6.58, 6.335, 14.766], [9.29, 8.07, 18.118], [1.411, 0.428, 17.571], [8.49, 2.362, 23.331], [5.677, 5.861, 23.263], [0.43, 2.36, 23.274], [2.918, 4.109, 21.514], [3.95, 4.015, 14.625], [1.712, 4.23, 17.616], [3.91, 6.164, 15.887], [8.056, 9.344, 15.83], [10.357, 7.134, 13.611], [10.009, 8.885, 11.69], [1.596, 2.349, 19.616], [2.768, 0.225, 14.678], [3.806, 1.946, 13.067], [10.21, 8.19, 15.806], [8.043, 5.978, 17.774], [2.824, 5.54, 11.877], [6.569, 6.7, 12.297], [4.352, 7.436, 11.751], [6.67, 0.354, 15.032], [7.959, 4.37, 14.577]]}, "run_times": ["melt and quench of 2 cells with the learned potential PET-MAD, 64 runs (160 atoms): 1,929 to 5,325 s each on 4 vCPUs (AMD EPYC, Intel Xeon).", "r²SCAN relaxation, 127 runs (160 atoms): 106 to 887 s each on 16 vCPUs (AMD EPYC, Intel Xeon).", "HSE06 single point, 4 runs (160 atoms): 398 to 723 s each on 16 vCPUs (AMD EPYC, Intel Xeon)."]}